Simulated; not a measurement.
{"formula": "MgVNi2", "space_group": "P4/mmm", "property": "orbital make-up of the electronic states", "method": {"name": "r²SCAN, with Löwdin's projections of the states", "program": "our DFT code", "known_error": "In our tests on 61 crystals, our DFT code and VASP agreed within 0.05 eV on a centre and 1 point on a share nine times in ten, but another choice of orbitals often changes a share by 10 to 60% of itself, and typically moves a centre by 0.1 eV, or by 0.3 for an early metal's d and 0.7 for a metal's p."}, "notes": ["Our DFT code projects the states on free atoms' orbitals, made orthogonal by Löwdin's method, and our own script averages over energy, so counts and shares are approximate.", "A shell's centre is the mean energy of the middle 80% of its filled states, over all its element's atoms, and its marks are the means around their 10% and 90% points. Its count includes its share of the bonds, so a formally empty shell has one too.", "Energies are from the Fermi level, and states are counted down to −12 eV, or −17 for V 3d. A shell may have gaps between its marks, so its centre is a mean and needn't be a level. Weight in a distant band can pull a mark far out, and the centre too.", "Densities of states are of both spins, and are converged to about 5%, except beside narrow peaks and in dips. Those at the Fermi level are averaged over about 0.1 eV, so beside a steep edge they take in its tail.", "The rest of the states lies in shells that aren't named, such as most elements' outer s, or in no orbital, as between the atoms. Most metals' empty p shells aren't projected on, so their neighbours' counts and shares take in part of that weight."], "caution": "The crystal's structure or ground state is in some doubt; see the notes after the results.", "values": {"filled_shells": {"V 3d": {"electrons_per_atom": 4.0, "centre_eV": -2.56, "lower_mark_eV": -4.3, "upper_mark_eV": -0.3}, "Ni 3d": {"electrons_per_atom": 8.9, "centre_eV": -2.3, "lower_mark_eV": -3.6, "upper_mark_eV": -1.0}}, "states_at_the_fermi_level_per_eV_per_atom": 0.63, "mean_states_per_eV_per_atom_in_ranges_from_the_fermi_level": {"−1.5 to 0 eV": 0.87, "−0.3 to 0 eV": 0.82, "0 to 0.3 eV": 0.59, "0 to 1.5 eV": 1.0}, "shares_at_the_fermi_level_percent": {"V 3d": 41, "Ni 3d": 38, "the rest": 21}, "states_at_the_fermi_level_per_eV_per_atom_of_its_element": {"V 3d": 1.03, "Ni 3d": 0.49}}, "structure": {"cell": {"a": 2.937, "c": 6.171}, "sites": [["Mg", "1a", 0, 0, 0], ["V", "1b", 0, 0, 0.5], ["Ni", "2h", 0.5, 0.5, 0.2958]], "relaxed_in": "r²SCAN", "starting_structure": "a calculated one from the Alexandria database"}, "ground_state": {"method": "r²SCAN", "program": "our DFT code", "energy_above_hull_meV_per_atom": 72, "magnetic_order": "antiferromagnetic"}, "notes_on_the_results": {"notes": ["Within 1.5 eV of the Fermi level the density of states, per eV and atom and averaged over about 0.1 eV, is highest (2.51) at the lower end of that range. Within 1.5 eV of the Fermi level it is lowest (0.34) at −0.95 eV.", "The remaining notes are on the crystal's structure and ground state.", "Only some starts reach its moments, and DFT often gives such a metal moments that the real one lacks, so this one's may not be real."]}, "run_times": {"this_property": ["Our DFT code, r²SCAN single point with density of states (8 atoms, 486 k-points, 2,816-point k-mesh for the density of states, spin-polarised): 16 s on 16 vCPUs (AMD EPYC)."]}}